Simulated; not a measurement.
{"formula": "CsIO3", "space_group": "R3m", "property": "surface energy and band edges", "of": {"face": "(0 2 -2 1)", "terminations": ["Cs, with 2 O at 0.27 Å beneath it as cut", "O, with I at 1.23 Å beneath it as cut"]}, "method": {"name": "r²SCAN on a slab", "program": "dft"}, "notes": ["The cut breaks 21.0 Cs–O (3.23 to 3.35 Å) bonds per nm², for the two new faces together.", "The slab's two sides differ, so its energy and stress are their means, and any pair of numbers is in the order of the terminations.", "The slab is bare and stoichiometric. A learned potential (PET-OMat) chose its cut.", "The values leave out spin–orbit coupling.", "The remaining notes are on the crystal's structure and ground state.", "The gap in r²SCAN is typically 20 to 30% too narrow, by our tests.", "With spin–orbit coupling a gap in r²SCAN is usually too narrow, so it needn't be nearer the real one than the gap without."], "caution": "Some of these results are doubtful; see the notes after them.", "structure": {"cell": {"a": 6.632, "c": 8.122}, "sites": [["Cs", "3a", 0, 0, 0], ["I", "3a", 0, 0, 0.4823], ["O", "9b", 0.1399, 0.8601, 0.3787]], "relaxed_in": "r²SCAN", "starting_structure": "a calculated one from the Open Quantum Materials Database", "slab": {"atoms": 40, "thickness_A": 21.7, "surface_cell": {"a": 6.63, "b": 6.63, "gamma": 120.0}}}, "values": {"mean_surface_energy_J_per_m2": null, "ionisation_energy_eV": null, "electron_affinity_eV": null}, "ground_state": {"method": "r²SCAN", "program": "dft", "energy_above_hull_meV_per_atom": 0, "magnetic_order": "none"}, "notes_on_the_results": {"notes": ["Those differ slightly, which adds to the error of any difference between the runs, and can by itself fail a check.", "As cut, the slab has an electric field inside, from a polar cut or from charge that passes between its sides, and it wasn't relaxed. Another termination of this face needn't have one. Such a field tilts a slab's levels, and makes its energy depend on its thickness. So its figures are unreliable, and none is given as a value."], "on_the_method": {"known_error": "None applies, since it gives no value."}}, "run_times": {"this_property": ["The learned potential PET-OMat, first guess at the structure, which DFT may not use (5 atoms): 8 s on 4 vCPUs (AMD EPYC).", "The learned potential PET-OMat, screening and relaxations of candidate slabs, 5 runs (at most 128 atoms): from 44 s (1 face) to 6.6 min (12 faces) on 16 vCPUs (AMD EPYC), summing to 11 min.", "r²SCAN relaxation in a fixed cell, 2 runs (12 k-points, cell with vacuum, 5 steps): 29 s (25 atoms) and 33 s (35 atoms) on 16 vCPUs (Intel Xeon).", "r²SCAN single point, 13 runs: from 20 s (25 atoms, 20 k-points, cell with vacuum) to 7.7 min (80 atoms, 45 k-points, cell with vacuum) on 16 vCPUs (Intel Xeon), summing to 24 min.", "r²SCAN single point, 11 runs: from 10 s (5 atoms, 144 k-points) to 3.0 min (5 atoms, 1,944 k-points) on 4 vCPUs (Intel Xeon), summing to 9.3 min.", "r²SCAN single point with band energies (35 atoms, 20 k-points, bands at 29 k-points, cell with vacuum): 73 s on 16 vCPUs (Intel Xeon).", "r²SCAN single point with band energies, 2 runs (5 atoms, bands at 1 k-point): 6 s (54 k-points) and 8 s (80 k-points) on 4 vCPUs (Intel Xeon).", "HSE06 single point, 2 runs: 6 s (5 atoms, 54 k-points) and 26 s (25 atoms, 6 k-points, cell with vacuum) on 16 vCPUs (Intel Xeon).", "r²SCAN single point, 2 runs (25 atoms, cell with vacuum): 48 s (25 k-points) and 1.8 min (144 k-points) on 16 vCPUs (Intel Xeon).", "Together these used 12 vCPU-hours.", "These runs were for 7 cuts of its faces together."]}}